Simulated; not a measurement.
{"step": "Ge–H + H in a bond of the channel → bare Ge + H₂, in a cell of charge +1", "site": "a dangling bond on Ge, backed by two Ge and one O", "place": "0.6 Å into the Ge from interface 1, Ge(001) under SiO₂", "stack": "SiO₂ on Ge(001)", "series": ["H that takes the H off one passivated site (at H98, a dangling bond on Ge, backed by two Ge and one O) in a stack of SiO₂ on Ge(001), by that H", "the step X–H + H in a bond of the channel → bare X + H₂, in a cell of charge +1 (X is the site's own atom), at the dangling bonds in a stack of SiO₂ on Ge(001)"], "model": "The clean cell has 201 atoms and is 11.4 × 11.4 Å in the plane. It repeats 17 Å of Ge and 12 Å of amorphous SiO₂, with no vacuum. In the plane the Ge has r²SCAN's lattice constant (a = 5.677 Å). The film is one small, fully bonded network of about 2.2 g/cm³, which stands in for the glass. The channel's atoms with one, two and three bonds to O number 2, 5 and 0 at interface 1, and 2, 6 and 0 at interface 2. The cell is one of 48 networks that were annealed by switching bonds under a model of springs, with four H atoms on chosen sorts of site. The learned potential PET-MAD relaxed the lowest, and r²SCAN chose among eight for a low energy, a clean gap, a small field in the channel and a usual density. The cell was aged until 47 anneals and pushes with PET-MAD proposed nothing that r²SCAN put 0.01 eV lower. r²SCAN then relaxed its atoms and its period. A real interface has many local structures, and this is only one.", "method": "Plane-wave PAW DFT in our DFT code, with waves that fade out about a cutoff of 510 eV and end at 561, the one k-point (¼, ¼, ¼) and 0.01 eV of Gaussian smearing. A model of springs sketched routes for this step, with its possible partners and the sides from which they meet. PET-MAD and another learned potential followed those, and proposed 8 routes. The meta-GGA r²SCAN took a single point at each one's top, and relaxed the ends of the lowest 5, with all atoms free in a fixed lattice. It ran a climbing-image nudged elastic band of five inner images on 2 of them, and the one with about the lowest top is given, with a preference for the named bonds and for low ends. The screened hybrid HSE06 then relaxed that route's ends and band again. The values in the double range-separated hybrid HISS are single points on HSE06's structures. A charge's periodic images are removed by this study's own solution of Komsa and Pasquarello's model for layered dielectrics. A band edge is the bulk's in the same functional, lined up by the potential in its layer. Every functional's start, top and end were solved with a search for lower electronic states. This is one step at one site of one model, and another mechanism can be lower. The energies have no vibrations, tunnelling or temperature.", "known_errors": "Against 10 measured activation energies of H₂'s reaction with dangling bonds and of the H's loss, with zero-point terms, HSE06 was 0.35 eV off on average (16% of their size). That missed our marks, but beat predicting no change between like cases. The others' mean misses were: HISS 0.36 eV (17%), r²SCAN 0.39 eV (18%). At the Si and Ge of a channel, its barriers counted from H₂ in the gas were on average 0.33 eV too low (21%), and its energies to free an H atom 0.48 eV too high (18%). Some of the measured barriers count from H₂ dissolved in the oxide, which could move that first error by 0.1 eV (6%) either way. Those are all in Si, SiGe, SiC or SiO₂, and no other material's, passivant's or step's energy was checked. In 162 cases drawn at random, a wider search from another seed found a top over 0.1 eV lower in r²SCAN for 11, by up to 1.05 eV (65% of its barrier). In 124 cases, VASP's r²SCAN barrier on the same structures differed by 0.01 eV on average (0.9%). A site alone was relaxed once from the clean stack's structure, with no search for lower forms. ", "notes": ["In HSE06 and r²SCAN the program warned that an end may lie above its minimum, which would make the barrier from it too low.", "In HSE06 the path from the end has to climb at least 0.70 eV out of a well past the top, which is more than its barrier. So no rate is given that way.", "In HSE06 the path passes a well of at least 0.70 eV, so it is more than one step, and only one of its tops was climbed.", "In r²SCAN the path dips at least 0.15 eV under its end on that side of the top, so the barrier from that dip is higher.", "An H lies between its bonds at only one of HSE06's and r²SCAN's tops. So r²SCAN's zero-point terms may not suit the hybrids' barriers, and neither the hybrids' rates nor an isotope ratio is given.", "In HSE06 and HISS the top has a hole in the stack's own bands, or on atoms further from the site. Its energy then may depend on this thin cell, so no barrier or reaction energy uses it.", "In HSE06, HISS and r²SCAN the end has two holes in the stack's own bands, or on atoms further from the site. Its energy then may depend on this thin cell, so no barrier or reaction energy uses it."], "conventions": "The reaction energy is the end's less the start's. Each is this route's own local minimum, with the reactants or the products side by side, and their lowest form can lie well under it. Atoms keep their numbers in the clean stack, but for added ones and the site's own H, which follow those, and z runs across the layers. Each near atom is given in one periodic image, so a bond may cross the cell's edge. An IAO charge is an atom's charge in our DFT code's intrinsic atomic orbitals. This thin cell's gap is wider than the bulk's, so it can hold a carrier on atoms that it would leave in a thick layer.", "bonds_in_HSE06": {"broken": ["Ge81–H203", "Ge91–H203", "Ge94–H202"], "formed": ["Ge81–Ge91", "H202–H203"]}, "barrier_eV": {"r²SCAN": 0.68}, "eV over the neutral dangling bond alone, H₂ in the gas and a hole at the valence edge of Ge": {"start": {"HSE06": 0.03, "HISS": -0.22, "r²SCAN": 0.18}, "top": {"r²SCAN": 0.86}}, "paths": {"HSE06": {"note": "These energies are of the electronic state that the band followed. With the atoms unmoved, the search for lower states lowered the top by 0.24 eV. Only the start, top and end were searched.", "distance_along_it_angstrom": [0.0, 1.58, 2.97, 4.7, 6.26, 7.75, 8.4], "uncorrected_energy_eV": [0.0], "lengths_angstrom": {"Ge81–Ge91": [3.21, 2.6, 2.47, 2.46, 2.45, 2.47, 2.47], "Ge81–H203": [1.65, 2.04, 2.84, 2.77, 3.6, 4.08, 4.18], "Ge91–H203": [1.75, 2.26, 2.85, 3.01, 4.1, 4.47, 4.59], "Ge94–H202": [1.53, 1.84, 2.45, 2.97, 3.01, 2.78, 2.67], "H202–H203": [2.37, 0.86, 0.75, 0.74, 0.74, 0.74, 0.74]}}, "r²SCAN": {"distance_along_it_angstrom": [0.0, 1.45, 2.98, 4.76, 5.95, 7.45, 8.83], "uncorrected_energy_eV": [0.0, 0.69, 0.1, 0.06, 0.02, 0.19, 0.16], "lengths_angstrom": {"Ge81–Ge91": [3.22, 2.67, 2.47, 2.46, 2.46, 2.46, 2.47], "Ge81–H203": [1.65, 1.87, 2.86, 2.77, 3.55, 4.22, 4.23], "Ge91–H203": [1.74, 2.2, 2.86, 3.18, 4.08, 4.57, 4.63], "Ge94–H202": [1.53, 1.7, 2.45, 2.8, 3.01, 3.18, 2.69], "H202–H203": [2.41, 1.02, 0.75, 0.74, 0.74, 0.74, 0.74]}}}, "hydrogen's_vibrations_in_r²SCAN": {"moving_atoms_with_all_others_held": ["H202", "H203"], "harmonic_modes_per_cm": {"start": [479, 566, 712, 805, 1637, 2114], "top": [287, 511, 739, 871, 933, 1424], "end": [223, 295, 416, 468, 481, 4397]}, "note": "The top's unstable mode needs atoms that are held here, so it isn't among these, and the top's zero-point term keeps a mode too many.", "zero_point_energy_to_add_eV": {"barrier": {"H": -0.096, "D": -0.068}, "reverse_barrier": {"H": -0.094, "D": -0.066}, "reaction_energy": {"H": -0.002, "D": -0.001}}}, "rates": {"about": "Estimates as (kT/h) exp(−barrier/kT), with any zero-point term above, and with no entropy or tunnelling. They are for atoms that already lie as at that end, so the supply of a reactant isn't in them. A barrier under 0.15 eV has none, nor has a path with no top between its ends, or an end that is held or that lies over a dip. The isotope ratio is from the harmonic partition functions of the modes above. An error of 0.1 eV is a factor of 18 at 125 °C, and of 6 at 400 °C.", "forward at 125 °C": {"log10_per_second": {"r²SCAN": 5.5}}, "forward at 400 °C": {"log10_per_second": {"r²SCAN": 8.8}}}, "electrons_in_HSE06": {"gap of Ge, eV": 0.67, "start": {"iao_charges": {"H202": -0.08, "H203": -0.09, "Ge94": 0.62, "Ge81": 0.09, "Ge91": 0.68}, "localised orbitals over the valence edge of Ge": [{"eV": 0.76, "spin": "both", "filling": 0.0, "largest_shares": {"Ge81": 0.09, "Ge91": 0.07, "H203": 0.06, "Ge92": 0.04}}]}, "top": {"iao_charges": {"H202": 0.0, "H203": 0.0, "Ge94": 0.57, "Ge81": -0.1, "Ge91": 0.52}, "hirshfeld_spins": {"Ge94": 0.44, "Ge86": 0.1, "Ge85": 0.07}}, "end": {"iao_charges": {"H202": 0.0, "H203": 0.01, "Ge94": 0.48, "Ge81": -0.09, "Ge91": 0.53}}}, "ends_in_HSE06": {"start": [{"atom": "H202", "bonds_angstrom": {"Ge94": 1.531}}, {"atom": "H203", "bonds_angstrom": {"Ge81": 1.647, "Ge91": 1.751}, "bond_angles_degrees": [141.4]}, {"atom": "Ge94", "bonds_angstrom": {"H202": 1.531, "O173": 1.771, "Ge86": 2.44, "Ge85": 2.445}, "bond_angles_degrees": [102.9, 105.5, 105.8, 106.9, 116.9, 117.6]}, {"atom": "Ge81", "bonds_angstrom": {"H203": 1.647, "Ge90": 2.431, "Ge76": 2.439, "Ge73": 2.452}, "bond_angles_degrees": [97.7, 103.9, 106.3, 109.6, 118.2, 118.5]}, {"atom": "Ge91", "bonds_angstrom": {"O172": 1.748, "H203": 1.751, "Ge88": 2.424, "Ge92": 2.502}, "bond_angles_degrees": [95.9, 102.8, 106.4, 108.4, 119.6, 119.7]}], "end": [{"atom": "H202", "bonds_angstrom": {"H203": 0.744}}, {"atom": "H203", "bonds_angstrom": {"H202": 0.744}}, {"atom": "Ge94", "bonds_angstrom": {"O173": 1.782, "Ge85": 2.625, "Ge86": 2.649}, "bond_angles_degrees": [84.8, 105.1, 105.3]}, {"atom": "Ge81", "bonds_angstrom": {"Ge90": 2.446, "Ge76": 2.459, "Ge91": 2.471, "Ge73": 2.473}, "bond_angles_degrees": [95.0, 98.2, 111.1, 112.2, 114.9, 121.2]}, {"atom": "Ge91", "bonds_angstrom": {"O172": 1.778, "Ge88": 2.429, "Ge81": 2.471, "Ge92": 2.521}, "bond_angles_degrees": [100.8, 105.4, 105.8, 110.1, 111.3, 123.2]}]}, "near_atoms_in_HSE06_angstrom": {"start": {"H203": [0.87, 2.69, -2.28], "H202": [-1.29, 1.92, -1.7], "O137": [0.11, -2.24, -0.06], "O176": [2.55, 0.18, -0.45], "O134": [1.8, 0.25, 2.08], "Si126": [2.37, 1.13, 0.85], "O157": [1.4, 2.35, 0.46], "O173": [-2.82, 0.53, -0.15], "Ge94": [-2.39, 0.86, -1.83], "O131": [-0.33, -1.79, 2.49], "Si120": [-0.62, -2.81, 1.27], "O167": [-0.78, 2.72, 1.89], "O199": [-1.64, 0.44, 2.96], "Ge86": [-1.37, -0.97, -3.09], "Si129": [0.32, 3.43, 0.98], "O172": [-0.38, 3.96, -0.39], "Ge90": [3.27, 0.74, -1.96], "Ge81": [1.66, 1.81, -3.43], "Si115": [-4.14, -0.25, 0.35], "O171": [-1.12, -4.14, -1.49], "Ge91": [0.42, 4.34, -1.9], "Ge73": [0.05, 0.39, -4.62], "O147": [-4.55, -1.19, -0.91], "O152": [4.37, 2.01, -1.42], "Ge85": [-4.1, 1.84, -3.27], "H97": [2.74, -5.31, -0.41], "Ge96": [-2.52, -5.08, -2.01], "Ge88": [-1.34, 4.81, -3.51], "Ge80": [-2.75, 3.26, -4.74], "Ge76": [2.99, 3.38, -4.72], "Ge92": [2.49, -5.61, -1.89], "Ge75": [0.12, -5.06, -4.77]}, "top, those over 0.1 Å from the start": {"H203": [0.0, 0.0, 0.0], "H202": [-0.5, 0.46, 0.3], "O137": [0.2, -2.35, -0.04], "Ge94": [-2.25, 1.04, -1.78], "Ge86": [-1.27, -0.89, -3.08], "O172": [-0.38, 3.75, -0.52], "Ge90": [3.21, 0.82, -1.96], "Ge81": [1.49, 2.0, -3.22], "O171": [-1.3, -3.98, -1.49], "Ge91": [0.49, 3.94, -2.07], "Ge73": [0.12, 0.49, -4.58], "H97": [2.66, -5.38, -0.46], "Ge92": [2.36, -5.73, -1.92]}, "end, those over 0.1 Å from the start": {"H203": [-0.02, -0.05, 0.11], "H202": [-0.44, 0.46, 0.43], "O173": [-2.85, 0.62, -0.07], "Ge94": [-2.06, 1.29, -1.52], "Ge86": [-1.49, -0.8, -3.04], "O172": [-0.33, 3.85, -0.49], "Ge81": [1.47, 1.99, -3.22], "O171": [-1.29, -4.0, -1.52], "Ge91": [0.51, 3.95, -2.06], "Ge73": [0.05, 0.46, -4.54], "Ge85": [-3.99, 1.72, -3.24], "Ge92": [2.38, -5.72, -1.93]}}, "other_routes_in_r²SCAN": ["Its top lies 0.00 eV over the given one's, and in it Ge94–O147 also forms."], "run_times": ["r²SCAN relaxation in our DFT code (201 atoms): 65 s on 16 vCPUs (AMD EPYC).", "r²SCAN single point with a search for lower states in our DFT code, 2 runs (200 to 201 atoms): 143 to 337 s each on 16 vCPUs (AMD EPYC, Intel Xeon).", "sketches of the reaction's routes from a model of springs: 6 s on 2 vCPUs (AMD EPYC).", "searches for saddles and their ends with a learned potential, and not DFT (202 atoms): 71 s on one shared H100.", "r²SCAN single point in our DFT code, 8 runs (202 atoms): 52 to 251 s each on 16 vCPUs (AMD EPYC, Intel Xeon).", "r²SCAN relaxation of a reaction's end in our DFT code, 13 runs (200 to 202 atoms): 83 to 409 s each on 16 vCPUs (AMD EPYC, AMD EPYC 9755, AMD EPYC 9R45, Intel Xeon).", "search of the reaction's routes with the learned potential PET-MAD (202 atoms): 757 s on 16 vCPUs (AMD EPYC).", "r²SCAN elastic band in our DFT code, 2 runs (202 atoms): 1,908 to 5,205 s each on 16 vCPUs (Intel Xeon).", "r²SCAN relaxation of a reaction's end in our DFT code, 2 runs (202 atoms): 10 to 23 s each on one H100.", "r²SCAN single point with a search for lower states in our DFT code, 3 runs (202 atoms): 12 to 15 s each on one H100.", "HSE06 relaxation in our DFT code (201 atoms): 404 s on 16 vCPUs (AMD EPYC).", "HSE06 single point with a search for lower states in our DFT code (201 atoms): 45 s on one H200.", "HSE06 relaxation of a reaction's end in our DFT code (202 atoms): 295 s on 16 vCPUs (AMD EPYC).", "HSE06 relaxation of a reaction's end in our DFT code, 2 runs (200 to 202 atoms): 20 to 33 s each on one H100.", "HSE06 elastic band in our DFT code (202 atoms): 171 s on one H100.", "HSE06 single point with a search for lower states in our DFT code, 4 runs (200 to 202 atoms): 47 to 63 s each on one H100.", "HISS single point with a search for lower states in our DFT code, 4 runs (200 to 202 atoms): 55 to 114 s each on one H100.", "HISS single point with a search for lower states in our DFT code (201 atoms): 64 s on one H200.", "r²SCAN displacements of hydrogen in our DFT code, 3 runs (202 atoms): 527 to 1,009 s each on 16 vCPUs (Intel Xeon)."]}